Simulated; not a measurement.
{"material": "amorphous SiO₂/largely crystalline HfO₂ with an oxide layer of 50% B and 50% La", "family": "dipole layers between amorphous silica and largely crystalline hafnia", "design": {"dopant": "B", "codopant": "La", "share": 50}, "added_cations_1e14_per_cm2": {"B": 3.63, "La": 3.63}, "method": "Learned potentials made this structure. NEP89 quenched the two films, and PET-MAD relaxed them, and then, with every mass set to 25 u, melted the middle of the stack at 5000 K, held it at 3200 K for 4.5 ps, cooled it to 1400 K in 9 ps and then to 100 K, and relaxed it. r²SCAN at 500 eV (PAW, Γ point, dipole correction) then relaxed it for up to 12 steps, towards 0.12 eV/Å. Atoms tagged 0 stayed where the potentials put them, and those tagged 2 moved as one body. The undoped stacks' and crystalline oxides' values were calculated beforehand in the DFT code, with the same PAW files. A threshold shift is the vacuum step of a blank, which is the same stack with a layer of HfO₂, less this stack's.", "check_against_measurements": "This method missed its check: for six elements, differences between mean shifts were 0.32 V off, where 0.25 was allowed and predicting no change gives 0.44. That supports a large change's direction, and not its size. The other quantities are unchecked.", "limits": "There is no silicon channel, gate metal or fixed charge, and the layer was put at the interface by hand. The potentials have no explicit long-range electrostatics. PET-MAD's energies favour large dipoles more than r²SCAN's do, so it probably exaggerates differences between layers. The slab's free faces can set its gap. The melt's height is fixed by an assumed volume for each oxide, which the added thickness mostly repeats.", "note": "This is one small glass. Its step scatters from glass to glass by 0.6 to 1.2 V, depending on the layer, so only the mean of many is a prediction. A state's shares are as the DFT code divides it among the atoms, and another division would give other shares.", "zero_of_the_shifts": "The blank only adds HfO₂ to HfO₂, which should shift nothing, yet its vacuum step lies 0.26 ± 0.05 V from that of the stack with no layer, for an unknown cause. So the zero of these shifts is unsure by about that much, and those from the blank were mostly more negative than the measured ones.", "threshold_shift_of_all_cells_V": {"mean": -0.439, "standard_error": 0.071, "cells": 127, "mean_from_the_stack_with_no_layer": -0.179}, "r2SCAN": {"vacuum_step_hafnia_less_silica_eV": -1.146, "slab_gap_eV": 4.252, "highest_filled_state_shares": {"Si": 0.0, "O": 0.95, "Hf": 0.03, "La": 0.02, "B": 0.0}, "lowest_empty_state_shares": {"Si": 0.0, "O": 0.39, "Hf": 0.6, "La": 0.0, "B": 0.0}, "threshold_shift_V": -0.766, "largest_force_left_eV_per_angstrom": 0.067, "dopants": {"B": {"effective_coordination_number": 2.71, "oxygen_bond_angstrom": 1.344, "share_of_its_oxygens_on_Si": 0.27, "share_of_its_oxygens_on_Hf": 0.45}, "La": {"effective_coordination_number": 5.53, "oxygen_bond_angstrom": 2.445, "share_of_its_oxygens_on_Si": 0.5, "share_of_its_oxygens_on_Hf": 0.4}}, "Si_O_Si_bridges": 43, "oxygens_on_one_Si": 11, "O_O_bonds": 0}, "structure_from_the_learned_potentials": {"cell_angstrom": [10.5, 10.5, 29.0], "elements": "Si Si O O O O Si Si O Si Si Si O O Si O O O O O Si Si Si O Si Si O O Si Si O Si O O O O O Si Si O O O O O O O O O O O Si O Si O O O Si O O O Si O O O O O O O O Si Si O O O O O O O O Hf Hf O Hf Hf O O Hf O O Hf Hf O O O Hf O O O O O O O Hf O O Hf Hf Hf Hf O O Hf Hf O O O Hf Hf O O O O O O Hf O O Hf Hf O O O O Hf O O Hf O O O Hf O Hf O O O La O O La O B O La B O O O O O B La B O", "tags": "01010001011101111101010101100000111011110001101110110101101000011001101012222211222222211221121212121111111222211221222111212212121221111122111111111111111111111111", "positions_angstrom": [[0.085, 1.847, 6.223], [1.334, 8.506, 9.372], [5.733, 1.923, 8.886], [1.891, 5.075, 10.24], [9.48, 2.924, 5.592], [9.494, 8.159, 6.163], [8.336, 3.964, 6.219], [1.045, 10.491, 11.631], [6.788, 7.422, 5.933], [3.138, 4.221, 10.903], [6.953, 1.195, 9.583], [1.665, 2.167, 12.906], [6.843, 3.628, 5.644], [3.356, 7.997, 11.931], [4.773, 8.268, 11.222], [2.151, 5.856, 12.842], [5.918, 7.255, 11.691], [10.366, 9.47, 12.106], [8.656, 5.58, 6.114], [8.897, 7.698, 13.445], [0.212, 9.227, 6.514], [0.526, 5.892, 10.51], [4.4, 2.756, 8.49], [0.115, 7.397, 18.392], [8.275, 7.118, 6.595], [8.339, 6.639, 9.675], [1.726, 9.814, 10.297], [4.267, 8.167, 5.152], [3.259, 9.254, 5.902], [3.869, 7.798, 8.27], [1.657, 8.867, 5.791], [5.261, 3.991, 5.905], [4.226, 2.567, 16.382], [7.113, 5.647, 10.133], [2.149, 0.439, 12.815], [4.216, 2.88, 5.28], [5.205, 9.742, 11.9], [6.655, 10.382, 11.493], [6.082, 5.643, 11.445], [3.581, 3.199, 9.746], [1.594, 2.156, 5.674], [10.28, 0.24, 6.027], [2.362, 7.375, 8.698], [4.678, 8.155, 9.623], [0.364, 2.934, 13.625], [8.092, 7.309, 8.215], [8.369, 1.396, 8.923], [2.579, 3.234, 12.041], [6.933, 1.516, 11.273], [3.715, 9.208, 7.472], [4.266, 2.601, 14.751], [8.585, 7.814, 10.796], [5.203, 6.975, 5.831], [6.848, 4.954, 12.674], [8.313, 3.641, 7.799], [7.819, 9.785, 12.397], [8.971, 8.642, 12.141], [0.012, 2.103, 7.825], [0.722, 7.502, 10.494], [4.516, 6.73, 7.271], [3.172, 1.799, 5.951], [5.078, 5.465, 5.205], [3.427, 1.845, 7.562], [9.726, 5.775, 9.537], [9.544, 3.314, 10.163], [3.462, 0.288, 5.395], [4.916, 3.97, 7.517], [0.53, 1.535, 11.597], [6.738, 10.097, 9.876], [9.313, 2.744, 8.693], [3.08, 7.108, 13.301], [0.502, 9.185, 8.133], [8.337, 2.371, 20.179], [4.274, 4.187, 22.036], [1.797, 2.431, 23.793], [4.606, 5.936, 23.847], [9.856, 2.429, 23.848], [1.798, 5.934, 23.794], [10.318, 4.898, 19.529], [9.159, 6.032, 18.494], [3.163, 9.433, 22.32], [7.046, 9.435, 23.792], [5.751, 7.682, 23.422], [0.5, 4.179, 23.423], [4.274, 0.684, 22.036], [1.746, 7.684, 21.835], [0.499, 7.68, 23.422], [2.49, 6.01, 19.955], [7.545, 4.457, 15.445], [0.502, 0.68, 23.423], [8.414, 9.432, 22.32], [1.856, 10.12, 15.95], [4.986, 7.4, 19.052], [9.526, 0.681, 22.035], [4.215, 2.634, 18.342], [6.996, 7.68, 21.835], [2.738, 7.99, 17.955], [1.797, 9.432, 23.793], [0.465, 9.874, 19.471], [7.048, 5.935, 23.795], [7.792, 7.613, 17.991], [3.017, 9.369, 20.181], [6.871, 3.77, 19.595], [2.537, 3.988, 18.097], [4.716, 4.055, 14.293], [1.59, 7.875, 19.648], [3.741, 5.922, 17.978], [3.163, 5.936, 22.321], [5.749, 0.682, 23.423], [4.605, 9.432, 23.847], [7.044, 2.432, 23.792], [4.333, 9.304, 18.242], [5.895, 5.596, 14.812], [9.857, 5.93, 23.845], [1.746, 4.183, 21.837], [5.087, 5.862, 16.575], [8.413, 2.43, 22.321], [8.414, 5.931, 22.32], [4.603, 2.436, 23.848], [8.336, 9.398, 20.251], [3.379, 0.649, 18.295], [5.988, 2.154, 18.982], [9.524, 4.178, 22.036], [5.256, 9.43, 16.421], [3.164, 2.435, 22.32], [6.996, 0.682, 21.836], [9.53, 5.178, 16.645], [5.748, 4.184, 23.424], [1.447, 3.934, 19.773], [6.994, 4.184, 21.837], [2.235, 5.925, 16.497], [1.746, 0.685, 21.835], [9.525, 7.682, 22.033], [6.816, 7.899, 19.759], [7.838, 6.004, 20.101], [4.984, 4.49, 19.009], [9.174, 0.582, 19.448], [0.755, 1.751, 16.713], [4.275, 7.684, 22.034], [9.856, 9.43, 23.847], [1.946, 0.691, 19.755], [7.076, 7.429, 15.036], [7.31, 9.226, 16.92], [6.22, 9.596, 18.787], [10.478, 5.448, 12.026], [0.478, 2.065, 19.551], [3.907, 9.94, 14.375], [8.881, 8.794, 15.574], [4.502, 6.84, 13.949], [8.981, 3.37, 12.265], [8.457, 0.17, 17.683], [8.241, 4.608, 16.559], [2.254, 8.121, 14.237], [0.849, 7.673, 16.01], [8.264, 7.942, 14.666], [2.639, 2.331, 14.38], [7.762, 4.414, 17.88], [5.049, 1.322, 14.168], [0.339, 5.785, 14.384], [4.528, 5.088, 11.175], [0.8, 5.711, 13.153], [1.265, 3.987, 15.788], [1.308, 0.704, 16.314], [3.037, 2.465, 20.207]]}, "structure_after_r2SCAN": {"cell_angstrom": [10.5, 10.5, 29.0], "elements": "Si Si O O O O Si Si O Si Si Si O O Si O O O O O Si Si Si O Si Si O O Si Si O Si O O O O O Si Si O O O O O O O O O O O Si O Si O O O Si O O O Si O O O O O O O O Si Si O O O O O O O O Hf Hf O Hf Hf O O Hf O O Hf Hf O O O Hf O O O O O O O Hf O O Hf Hf Hf Hf O O Hf Hf O O O Hf Hf O O O O O O Hf O O Hf Hf O O O O Hf O O Hf O O O Hf O Hf O O O La O O La O B O La B O O O O O B La B O", "tags": "01010001011101111101010101100000111011110001101110110101101000011001101012222211222222211221121212121111111222211221222111212212121221111122111111111111111111111111", "positions_angstrom": [[0.085, 1.847, 6.223], [1.301, 8.45, 9.362], [5.733, 1.923, 8.886], [1.842, 5.004, 10.23], [9.48, 2.924, 5.592], [9.494, 8.159, 6.163], [8.336, 3.964, 6.219], [0.983, 10.38, 11.606], [6.788, 7.422, 5.933], [3.086, 4.154, 10.912], [6.94, 1.165, 9.577], [1.606, 2.029, 12.835], [6.843, 3.628, 5.644], [3.343, 7.835, 11.953], [4.744, 8.158, 11.229], [2.094, 5.647, 12.825], [5.903, 7.167, 11.709], [10.275, 9.388, 12.066], [8.656, 5.58, 6.114], [8.826, 7.565, 13.398], [0.212, 9.227, 6.514], [0.469, 5.814, 10.479], [4.4, 2.756, 8.49], [-0.033, 6.834, 18.33], [8.275, 7.118, 6.595], [8.299, 6.578, 9.648], [1.723, 9.716, 10.31], [4.267, 8.167, 5.152], [3.259, 9.254, 5.902], [3.869, 7.798, 8.27], [1.657, 8.867, 5.791], [5.261, 3.991, 5.905], [4.139, 2.213, 16.323], [7.062, 5.591, 10.097], [2.052, 0.287, 12.816], [4.216, 2.88, 5.28], [5.149, 9.646, 11.858], [6.595, 10.308, 11.464], [6.042, 5.562, 11.419], [3.573, 3.18, 9.738], [1.594, 2.156, 5.674], [10.28, 0.24, 6.027], [2.362, 7.375, 8.698], [4.678, 8.09, 9.63], [0.298, 2.79, 13.552], [8.092, 7.309, 8.215], [8.361, 1.396, 8.936], [2.544, 3.105, 12.004], [6.889, 1.445, 11.276], [3.715, 9.208, 7.472], [4.19, 2.338, 14.696], [8.53, 7.736, 10.774], [5.203, 6.975, 5.831], [6.813, 4.828, 12.62], [8.313, 3.641, 7.799], [7.731, 9.678, 12.39], [8.889, 8.548, 12.124], [0.012, 2.103, 7.825], [0.683, 7.423, 10.459], [4.516, 6.73, 7.271], [3.172, 1.799, 5.951], [5.078, 5.465, 5.205], [3.427, 1.845, 7.562], [9.687, 5.722, 9.482], [9.536, 3.303, 10.166], [3.462, 0.288, 5.395], [4.916, 3.97, 7.517], [0.521, 1.432, 11.513], [6.715, 10.062, 9.842], [9.313, 2.744, 8.693], [3.052, 6.873, 13.278], [0.502, 9.185, 8.133], [8.116, 1.826, 20.123], [4.007, 3.626, 21.977], [1.53, 1.871, 23.734], [4.339, 5.376, 23.788], [9.589, 1.868, 23.789], [1.53, 5.373, 23.735], [10.11, 4.364, 19.499], [8.985, 5.501, 18.432], [2.896, 8.872, 22.261], [6.779, 8.874, 23.733], [5.484, 7.122, 23.363], [0.232, 3.618, 23.364], [4.006, 0.124, 21.977], [1.479, 7.123, 21.776], [0.232, 7.119, 23.363], [2.307, 5.469, 19.921], [7.432, 4.059, 15.334], [0.235, 0.119, 23.364], [8.147, 8.872, 22.261], [1.771, 9.777, 15.916], [4.781, 6.907, 19.015], [9.259, 0.12, 21.976], [4.015, 2.135, 18.28], [6.729, 7.119, 21.776], [2.562, 7.517, 17.908], [1.53, 8.871, 23.734], [0.269, 9.324, 19.415], [6.781, 5.374, 23.736], [7.625, 7.08, 17.933], [2.811, 8.846, 20.133], [6.692, 3.24, 19.512], [2.347, 3.501, 18.037], [4.701, 3.772, 14.247], [1.418, 7.325, 19.596], [3.635, 5.436, 17.917], [2.895, 5.375, 22.262], [5.482, 0.122, 23.364], [4.338, 8.872, 23.788], [6.777, 1.871, 23.733], [4.165, 8.823, 18.169], [5.834, 5.311, 14.779], [9.59, 5.37, 23.786], [1.479, 3.622, 21.778], [5.039, 5.507, 16.553], [8.146, 1.869, 22.262], [8.146, 5.37, 22.261], [4.336, 1.875, 23.789], [8.117, 8.846, 20.199], [3.195, 0.152, 18.23], [5.781, 1.637, 18.907], [9.257, 3.618, 21.977], [5.085, 8.986, 16.362], [2.896, 1.874, 22.261], [6.729, 0.121, 21.777], [9.398, 4.632, 16.602], [5.481, 3.623, 23.365], [1.246, 3.404, 19.703], [6.726, 3.623, 21.778], [2.198, 5.493, 16.416], [1.479, 0.124, 21.776], [9.257, 7.121, 21.974], [6.627, 7.352, 19.695], [7.632, 5.45, 20.029], [4.816, 3.984, 18.94], [8.986, 0.042, 19.424], [0.564, 1.374, 16.593], [4.008, 7.124, 21.975], [9.589, 8.869, 23.788], [1.745, 0.148, 19.694], [7.03, 7.182, 15.014], [7.16, 8.71, 16.874], [6.051, 9.05, 18.711], [10.409, 5.38, 11.99], [0.276, 1.517, 19.475], [3.828, 9.687, 14.337], [8.909, 8.357, 15.653], [4.465, 6.556, 13.912], [8.875, 3.279, 12.262], [8.282, -0.334, 17.663], [8.094, 4.112, 16.483], [2.221, 7.856, 14.232], [0.81, 7.341, 16.01], [8.253, 7.667, 14.656], [2.561, 2.162, 14.321], [7.583, 3.884, 17.781], [4.962, 1.067, 14.077], [0.253, 5.589, 14.352], [4.474, 5.034, 11.194], [0.734, 5.55, 13.122], [1.097, 3.646, 15.74], [1.165, 0.343, 16.233], [2.818, 1.929, 20.144]]}, "run_times": ["melt and quench of 2 cells with the learned potential PET-MAD, 64 runs (164 atoms): 2,577 to 6,967 s each on 4 vCPUs (AMD EPYC, Intel Xeon).", "r²SCAN relaxation, 128 runs (164 atoms): 108 to 1,309 s each on 16 vCPUs (AMD EPYC, Intel Xeon).", "HSE06 single point, 4 runs (164 atoms): 462 to 639 s each on 16 vCPUs (AMD EPYC)."]}